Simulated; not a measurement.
{"formula": "ZrSi2", "space_group": "Cmcm", "property": "dilute substitutional solute", "of": {"solute": "Ge"}, "method": {"name": "r²SCAN supercell, relaxed in a fixed cell and corrected for its strain", "program": "dft", "known_error": "In pure non-magnetic metals, plain r²SCAN missed 22 measured heats of solution by 0.13 eV on average and up to 0.5, 32 changes of volume by 0.6 Å³ and up to 3.8, with transition metals' the worst, and 18 bindings with a vacancy by 0.07 eV and up to 0.2, and all three heats at saturation were 0.3 to 0.7 eV too high; no compound was checked."}, "notes": ["One atom of Ge took the place of one of Si or Zr in a supercell of 54 atoms that repeats every 9.3 Å, and the atoms were relaxed in the fixed cell. Each of three unlike sites was calculated.", "No site between the atoms was calculated. Each relaxation kept its starting symmetry, so a lower form with less would have been missed. Zero-point motion and the entropy of vibrations are left out.", "An element's sites are numbered in the order in which the structure lists them."], "values": {"replaces": "Si", "site": ["Si", "4c", 0, 0.7497, 0.25], "heat_of_solution_from_its_element_eV": 0.06, "chemical_potential_of_the_replaced_atom_for_that_heat_from_its_element_eV": -0.01, "heat_of_solution_at_saturation_eV": 0.06, "change_of_volume_Å3_per_solute_atom": 2.3}, "structure": {"cell": {"a": 3.687, "b": 14.87, "c": 3.666}, "sites": [["Zr", "4c", 0, 0.1059, 0.25], ["Si", "4c", 0, 0.4483, 0.25], ["Si", "4c", 0, 0.7497, 0.25]], "relaxed_in": "r²SCAN", "starting_structure": "a measured one from the Crystallography Open Database"}, "ground_state": {"method": "r²SCAN", "program": "dft", "energy_above_hull_meV_per_atom": 0, "magnetic_order": "none"}, "notes_on_the_results": {"notes": ["Its heat of solution on Si2 is 0.06 eV, counted from Ge (space group Fd-3m). That is for the growth of the host that favours the solute most, with a chemical potential, counted from the element at 0 K, of −0.01 eV for Si, in equilibrium with solid ZrSi from the Materials Project. It would be 0.14 eV on Si1 and 2.67 eV on Zr, in the growth that favours each. None of the compounds of Ge that were calculated would form first in that growth, so the heat at saturation is the same. The higher that is, the less dissolves.", "Relaxing moves the nearest atoms: 4 Si by 0.04 Å outwards on average; 4 Zr by 0.01 Å outwards on average. By the cell's stress and the host's bulk modulus, each atom of Ge would swell the crystal by 2.3 Å³, or 14% of a mean atom's volume. No moment was put on the solute."]}, "run_times": {"this_property": ["Choice of a supercell: 2 s on 16 vCPUs (Intel Xeon).", "r²SCAN single point, 3 runs (6 atoms, 1,728 k-points): 17 to 21 s each on 4 vCPUs (AMD EPYC), summing to 55 s.", "r²SCAN single point, 6 runs (54 atoms): from 30 s (16 k-points, spin-polarised) to 93 s (192 k-points) on 16 vCPUs (AMD EPYC), summing to 6.0 min.", "r²SCAN relaxation in a fixed cell, 6 runs (54 atoms, 16 k-points): from 22 s (4 steps) to 24 s (6 steps) on 16 vCPUs (AMD EPYC), summing to 2.3 min.", "Together these used 2.3 vCPU-hours.", "Its runs, timed or not, include those on the perfect crystal, but not any shared ones behind its elements' energies and its competing phases."]}}